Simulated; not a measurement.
{"step": "SiCl2* → SiCl* + Cl*", "face": "Rh(100)", "about": "Part of a network of reactions for the thermal atomic layer deposition of Rh on itself. The slab was cut from the crystal at rev-vdW-DF2's lattice (a = 3.811 Å), and is 7.6 Å thick, with its lowest 60% of atoms held. In rev-vdW-DF2 its surface energy is 14% above that of the lowest face that was tried, (111). In rev-vdW-DF2's tests of this slab with Cl, CO and an adatom, a finer k-mesh than the energies' moved an energy of adsorption by up to 0.01 eV (0.6%), a wider cell (where the site was the same) by 0.007 eV (0.4%), and more held layers by 0.02 eV (1.1%), where the percentages are of those energies' mean size.", "method": "Plane-wave PAW DFT in our DFT code. rev-vdW-DF2 made the structures and vibrations, from starts that learned potentials proposed, and r²SCAN+rVV10, optB88-vdW and RPBE are single points on those structures. optB88-vdW is close kin to rev-vdW-DF2, so their agreement shows little, and RPBE has no dispersion, so it binds large fragments too weakly. A star marks what is adsorbed. Each fragment is alone in its cell on a clean face, where a film that grows is crowded and rough. Energies are electronic, with no zero-point energy unless they say so. The slab is Rh80, with its lowest 48 atoms held, in a cell of 1.16 nm² by 25 Å, with a dipole correction. Its k-mesh is 2×2 shifted for structures and 3×3 for energies, which are extrapolated from a Gaussian smearing of 0.2 eV. Each energy had a search for lower electronic states. rev-vdW-DF2's also tested for a magnet, and the other methods have spin only where it found one. Wavenumbers are with the slab held still, so by the reduced mass the stretch of a bond to one of its atoms is too low, by up to about half where that atom is much the lighter. Reactants and products are each at their lowest found, and apart, from runs that aren't among those timed here. Free molecules and solids were relaxed in rev-vdW-DF2 too, in cells and meshes of their own, and each method has one cutoff for them and the slab. Atoms count as bonded within 1.22 times the sum of their covalent radii plus 0.1 Å, and hollows of different stacking aren't told apart.", "search": "The learned potential PET-MAD began 18 scans and 40 guesses with the bonds half made, and refined the lowest, which it also tried at 24 other places. Another learned potential climbed from 32 copies of the lowest tops. DFT tried 2 of the lowest paths, and a lower one may exist. Moves between sites and conformers are taken to be faster than the step. One calculator jumped between all these structures, which is the likely cause of any warning on its trajectory's energy.", "known_errors": ["Against 15 barriers of small molecules on Ru, Rh, Ir and NiAl, derived from measurements (three are those of functionals that match molecular beams, one of them RPBE), the mean absolute error was 0.41 eV (46% of the mean size) in rev-vdW-DF2, 0.50 (55%) in r²SCAN+rVV10, 0.35 (39%) in optB88-vdW and 0.16 (18%) in RPBE. On average rev-vdW-DF2 put the 7 from the gas 0.56 eV (77%) too low, the 5 splittings on the surface 0.29 eV (31%) too low and the 3 recombinations 0.28 eV (22%) too high. In rev-vdW-DF2, 29 differences between them of over 0.2 eV (0.87 on average) were 58% off, and 86% had the right sign. So rev-vdW-DF2 missed our pass mark (0.2 eV and 25%, with differences under 50% off and 85% right in sign). RPBE met it. Trends between faces are barely tested. No measured case had a halogen, a precursor or a large ligand, or was on Mo or a silicide.", "A random 162 steps were searched again on PET-MAD alone, about three times as hard and from another seed. In rev-vdW-DF2 its top was over 0.1 eV lower (about 14% of a typical barrier) in 24, and that much higher in 11. Only 10 of the lower ones were converged saddles that lead to the products, and those were at most 0.5 eV lower.", "As a test of the program alone, VASP made r²SCAN+rVV10 single points on the same structures for 1099 steps of smaller fragments without spin. Its barriers differed from our DFT code's by a mean 0.004 eV (0.6% of their mean size), and by at most 0.03."], "outcome": "The top is a saddle that was converged on DFT's forces, with a negative curvature along its mode. DFT relaxations from its two sides gave the structures before and after it. Those could stop at 0.05 eV/Å, so either may be a shelf and no true minimum. The saddle's mode hardly changes the reacting Si–Cl distance, so it's mainly another motion, such as a turn, a slide or an approach to the slab.", "top_above_the_reactants_eV": {"rev-vdW-DF2": 0.19, "r²SCAN+rVV10": 0.16, "optB88-vdW": 0.23, "RPBE": 0.24, "range": "0.08 eV, 39% of their mean size (0.07 eV without RPBE)"}, "top_above_the_free_molecule_eV": {"rev-vdW-DF2": -3.41, "r²SCAN+rVV10": -4.05, "optB88-vdW": -3.29, "RPBE": -2.4, "range": "1.65 eV, 50% of their mean size (0.76 eV without RPBE)", "signs": "agree"}, "reaction_energy_eV": {"rev-vdW-DF2": -1.33, "r²SCAN+rVV10": -1.54, "optB88-vdW": -1.25, "RPBE": -1.23, "range": "0.31 eV, 23% of their mean size (0.29 eV without RPBE)", "signs": "agree"}, "rates": {"about": "By transition-state theory, at kT/h over the highest in free energy of the top and the two sides, with no tunnelling, diffusion or count of equivalent paths. Where two fragments meet, a constant is per site, and is to be multiplied by both coverages. The adsorbate's atoms vibrate harmonically on a rigid slab, with imaginary modes and those under 50 cm⁻¹ raised to that, which understates the entropy of what is loosely bound.", "°C": [200, 300, 400], "forward": {"rev-vdW-DF2_zero_point_change_to_the_top_eV": -0.01, "rev-vdW-DF2_prefactor_over_the_top_at_300_°C_per_s": "2.0e+12", "log10_rate_constant_per_s": {"rev-vdW-DF2": [10.4, 10.7, 11.0], "r²SCAN+rVV10": [10.7, 11.0, 11.2], "optB88-vdW": [9.9, 10.4, 10.7], "RPBE": [9.9, 10.3, 10.6], "range": [0.8, 0.7, 0.6], "range_without_RPBE": [0.8, 0.6, 0.5]}}, "backward": {"rev-vdW-DF2_zero_point_change_to_the_top_eV": -0.01, "rev-vdW-DF2_prefactor_over_the_top_at_300_°C_per_s": "3.4e+12", "log10_rate_constant_per_s": {"rev-vdW-DF2": [-3.6, -0.8, 1.2], "r²SCAN+rVV10": [-5.4, -2.3, -0.1], "optB88-vdW": [-3.1, -0.4, 1.5], "RPBE": [-3.0, -0.3, 1.7], "range": [2.4, 2.0, 1.8], "range_without_RPBE": [2.3, 1.9, 1.6]}}, "from_the_gas": {"about": "Of an ideal gas that is trapped at every collision, and then either leaves or takes this step, on 15 sites a nm².", "collisions_per_site_and_s_at_10_Pa": [8100.0, 7400.0, 6800.0], "log10_chance_per_collision": {"rev-vdW-DF2": [0.0, 0.0, 0.0], "r²SCAN+rVV10": [0.0, 0.0, 0.0], "optB88-vdW": [0.0, 0.0, 0.0], "RPBE": [0.0, 0.0, 0.0], "range": [0.0, 0.0, 0.0], "range_without_RPBE": [0.0, 0.0, 0.0]}}}, "in_rev-vdW-DF2": {"apart": {"SiCl2*": "Cl to 2 Rh; Si to 2 Rh", "Cl*": "Cl to 4 Rh", "SiCl*": "Si to 4 Rh"}, "along_the_path": {"before": {"eV_against_the_top_on_the_structures_mesh": -0.01, "parting_Si2–Cl3_Å": 2.25, "bonded": "Cl to 1 Rh (×2); Si to 4 Rh"}, "top": {"eV_against_the_top_on_the_structures_mesh": 0.0, "parting_Si2–Cl3_Å": 2.31, "bonded": "Cl to 1 Rh (×2); Si to 4 Rh"}, "after": {"eV_against_the_top_on_the_structures_mesh": -1.51, "parting_Si2–Cl3_Å": 3.95, "bonded": "Si to 4 Rh; Cl to 4 Rh"}}, "at_the_top": {"bonds_to_the_slab_Å": {"Cl1–Rh(s)": [2.73], "Si2–Rh(s)": [2.37, 2.38, 2.4, 2.4], "Cl3–Rh(s)": [2.46]}, "own_bonds_Å": {"Cl1–Si2": 2.17, "Si2–Cl3": 2.31}, "bader_charge_e": 0.27, "bader_charges_e": {"Cl1": -0.62, "Si2": 1.42, "Cl3": -0.53}, "work_function_eV": {"clean": 5.37, "with_it": 5.43}, "d_band_centre_of_the_bonded_atoms_when_clean_eV": -1.69, "largest_move_of_a_slab_atom_Å": 0.17, "wavenumbers_cm-1": "54i 46 63 128 173 201 261 316 425", "structure_Å": "Cl1 0.00 0.00 2.78; Si2 0.79 1.50 1.43; Cl3 -0.25 3.24 2.54; Rh(s) -0.62 0.07 0.12; Rh(s) 2.17 0.11 0.04; Rh(s) 2.18 2.85 0.06; Rh(s) -0.64 2.90 0.14"}}, "notes": ["No barrier was sought between the gas and its adsorbed state."], "run_times": ["a search for a fragment's poses with the learned potential PET-MAD (83 atoms): 664 s on 16 vCPUs (AMD EPYC).", "a search for a step's saddles with the learned potential PET-MAD (83 atoms): 872 s on 16 vCPUs (AMD EPYC).", "rev-vdW-DF2 search for a saddle and its ends in our DFT code, with the learned potential PET-MAD choosing the steps, 2 runs (83 atoms): 774 to 792 s each on 16 vCPUs (AMD EPYC, Intel Xeon).", "rev-vdW-DF2 relaxation of a slab in our DFT code (80 atoms): 67 s on 16 vCPUs (Intel Xeon).", "rev-vdW-DF2 single point on a slab in our DFT code, with a search for lower electronic states, 3 runs (80 to 83 atoms): 36 to 509 s each on 16 vCPUs (AMD EPYC).", "r²SCAN+rVV10 single point on a slab in our DFT code, with a search for lower electronic states, 2 runs (80 to 83 atoms): 157 to 210 s each on 16 vCPUs (AMD EPYC).", "optB88-vdW single point on a slab in our DFT code, with a search for lower electronic states, 2 runs (80 to 83 atoms): 60 to 129 s each on 16 vCPUs (AMD EPYC, Intel Xeon).", "RPBE single point on a slab in our DFT code, with a search for lower electronic states, 2 runs (80 to 83 atoms): 44 to 153 s each on 16 vCPUs (AMD EPYC, Intel Xeon).", "searches for saddles and their ends with a learned potential, and not DFT (83 atoms): 7 s on one shared H100.", "rev-vdW-DF2 force constants of an adsorbate by finite differences in our DFT code (83 atoms): 530 s on 16 vCPUs (AMD EPYC)."]}